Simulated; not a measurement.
{"formula": "Ba2TmCu3O7", "space_group": "Pmmm", "property": "surface energy and work function", "of": {"face": "(0 0 1)", "terminations": ["Cu, with 2 O at 0.27 Å beneath it as cut", "Ba, with O at 0.27 Å beneath it as cut"]}, "method": {"name": "r²SCAN on a slab", "program": "our DFT code", "known_error": "In our r²SCAN tests on four faces of Fe and Ni, work functions were 0.25 to 1.0 eV too low, and Fe's mean surface energy matched measurement; other magnets' are untested."}, "notes": ["The slab was started in the crystal's magnetic order, and no other was tried at the face.", "The surface stress is rough: in our test on one face of a metal, it went from 0.8 to 1.9 N/m with the mesh and the thickness.", "The moments are sizes, for each element's outermost atoms, however deep those lie. Each is within a sphere whose radius is about 0.4 of its atom's shortest bond, so a change in that bond at the face changes the value by that alone.", "The cut breaks 27.3 Ba–O (2.98 to 3.00 Å) and 6.8 Cu–O (2.30 Å) bonds per nm², for the two new faces together.", "The slab's two sides differ, so its energy and stress are their means, and any pair of numbers is in the order of the terminations.", "The slab is bare and stoichiometric. A learned potential (PET-OMat) chose its cut and starting positions, from which r²SCAN relaxed it, with its middle held. A reconstruction may have been missed, and no other thickness was tried.", "The remaining notes are on the crystal's structure and ground state.", "Tm is calculated as trivalent, with its 4f electrons held in the core, so their moment and levels are left out. Its PAW file is pslibrary's, regenerated with an added f projector that was set by agreement with VASP.", "Without a U, r²SCAN can turn an insulating oxide or halide with moments into a metal.", "r²SCAN can give a metal moments that are too large, or that the real one lacks, and can choose the wrong order."], "values": {"mean_surface_energy_J_per_m2": 0.74, "work_function_eV": [5.62, 1.86], "mean_tensile_surface_stress_averaged_over_directions_N_per_m": 1.6, "outer_atoms_move_out_from_slab_middle_A": [{"Cu": 0.0}, {"Ba": -0.18}], "moment_within_spheres_of_topmost_atoms_μB": [{"Cu": 0.21}, {"Cu": 0.01}], "their_moment_within_spheres_in_the_crystal_μB": [{"Cu": 0.42}, {"Cu": 0.0}]}, "structure": {"cell": {"a": 3.798, "b": 3.854, "c": 11.609}, "sites": [["Ba", "2q", 0, 0, 0.3169], ["Tm", "1a", 0, 0, 0], ["Cu", "1h", 0.5, 0.5, 0.5], ["Cu", "2t", 0.5, 0.5, 0.1425], ["O", "1d", 0.5, 0, 0.5], ["O", "2r", 0, 0.5, 0.1187], ["O", "2s", 0.5, 0, 0.1193], ["O", "2t", 0.5, 0.5, 0.3405]], "relaxed_in": "r²SCAN", "starting_structure": "a calculated one from the Materials Project", "slab": {"atoms": 26, "thickness_A": 11.6, "surface_cell": {"a": 5.41, "b": 5.41, "gamma": 90.8}}}, "ground_state": {"method": "r²SCAN", "program": "our DFT code", "energy_above_hull_meV_per_atom": 14, "magnetic_order_without_4f_moments": "antiferromagnetic"}, "run_times": {"this_property": ["The learned potential PET-OMat, first guess at the structure, which DFT may not use (26 atoms): 10 s on 4 vCPUs (AMD EPYC).", "The learned potential PET-OMat, screening and relaxations of candidate slabs, 4 runs: from 46 s (at most 96 atoms, 1 face) to 9.1 min (at most 140 atoms, 6 faces) on 16 vCPUs, summing to 14 min.", "Our DFT code, r²SCAN relaxation in a fixed cell, 6 runs (spin-polarised, cell with vacuum): from 67 s (26 atoms, 49 k-points, 4 steps) to 15 min (78 atoms, 15 k-points, 13 steps) on 16 vCPUs (AMD EPYC), summing to 43 min.", "Our DFT code, r²SCAN single point, 8 runs (spin-polarised): from 76 s (26 atoms, 100 k-points, cell with vacuum) to 12 min (78 atoms, 40 k-points, cell with vacuum) on 16 vCPUs, summing to 46 min.", "Together these used 28 vCPU-hours.", "These runs were for 5 cuts of its faces together."]}}